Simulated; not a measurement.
{"material": "amorphous In₅₂Ga₄₈ oxide", "family": "amorphous oxide semiconductors", "design": {"base": "In", "second": "Ga", "second_percent": 48, "third": null, "third_percent": 0, "fourth": null, "fourth_percent": 0}, "nominal_atomic_percent": {"Ga": 19.2, "In": 20.8, "O": 60.0}, "method": "One cell of this glass, which learned potentials quenched from the melt and DFT then relaxed. One cell's values scatter about the glass's. Springs kept the hot anions from pairing. So fast a quench leaves more disorder than a real glass has, and the composition may really crystallise or unmix. VASP then calculated the cells in r²SCAN+rVV10 at one k-point, without spin. A cell counts as relaxed if no force is over 0.15 eV/Å. A learned potential proposes how the ions follow a strain or a field, and directions in which it slides are pinned. That can leave one cell's modulus a fifth too high. The moduli are Voigt's averages, an upper bound. Neighbours are counted within 1.32 times the cation's usual distance to its three nearest anions, and their means are over the cations. The mean bond length averages each kind of bond's median. The formation energy is from the elements' crystals and molecules, whose runs had their own cutoff and k-meshes, with no correction. The electrons' responses are plain r²SCAN's. ε∞ is from our DFT code, by perturbation theory on a 3×3×3 mesh, with the cells as VASP had relaxed them. The ions' part of κ is VASP's, with Born charges from a finite field at one k-point. The spectrum is VASP's, of independent electrons on a 3×3×3 mesh, with the empty bands raised by HSE06's shift. Tauc's line is fitted where α is 30,000 to 200,000 per cm, and no gap is given where it ends well below the cells' lowest transitions. The index is at 633 nm, from our DFT code's ε∞, with that spectrum's dispersion.", "check_against_measurements": {"summary": "Against measurements on dense films and bulk glasses of oxides and oxynitrides, this method's mean error, and its root-mean-square error in a change, were: density 1% low and 5% (45 cases); Young's modulus 18% low and 21% (29 cases); index 1% high and 3% (34 cases); dielectric constant κ 3% low and 37% (76 cases); Tauc gap 13% low and 23% (31 cases, and 1 with no value). Over amorphous materials of all sorts, they were 1% high and 2% for 50 bond lengths, and 1% high and 13% for 53 coordination numbers. No formation energy or thermal conductivity was compared. Those cases had ε∞ from VASP's finite field at one k-point, so the index and κ with our DFT code's ε∞ haven't been compared with measurements.", "properties": {"density": {"bar": "met", "least_change_taken_as_resolved": "12%"}, "Young's modulus": {"bar": "missed, with an error in a change of 21% (23% among films), against a bar of 11% and 64% for predicting no change", "least_change_taken_as_resolved": "26%"}, "refractive index": {"bar": "missed, with an error in a change of 4.1% among films, against a bar of 3.5% and 19% for predicting no change", "least_change_taken_as_resolved": "7%"}, "dielectric constant κ": {"bar": "missed, with an error in a change of 37% (45% among films), against a bar of 15% and 90% for predicting no change", "least_change_taken_as_resolved": "57%"}, "mean bond length": {"bar": "missed, with an error in a change of 2.7% among films, against a bar of 2% and 22% for predicting no change", "least_change_taken_as_resolved": "4%"}, "mean coordination number": {"bar": "missed, with an error in a change of 13% (15% among films), against a bar of 10% and 69% for predicting no change", "least_change_taken_as_resolved": "17%"}}}, "atoms_in_the_cell": {"Ga": 19, "In": 21, "O": 60}, "density_g_per_cm3": 5.897, "youngs_modulus_gpa": 92.159, "mean_coordination": 4.95, "mean_bond_length_angstrom": 2.026, "formation_energy_ev_per_atom": -1.874, "static_dielectric_constant": 13.886, "refractive_index": 2.033, "bulk_modulus_gpa": 94.991, "shear_modulus_gpa": 34.431, "electronic_dielectric_constant": 3.943, "hse06_gap_between_levels_at_gamma_ev": 2.572, "failures": [], "structure_from_the_learned_potential": {"cubic_cell_side_angstrom": 11.016, "positions_angstrom": {"Ga": [[5.604, 8.527, 10.944], [0.226, 7.521, 4.304], [3.5, 8.312, 8.634], [3.666, 0.69, 8.742], [5.052, 4.497, 5.276], [7.751, 1.091, 3.972], [4.204, 1.986, 3.49], [5.264, 0.335, 5.91], [0.277, 10.7, 10.613], [1.782, 0.295, 1.979], [8.869, 5.893, 8.721], [8.847, 8.297, 6.547], [4.595, 8.873, 2.784], [7.389, 7.324, 2.172], [2.744, 9.862, 4.848], [6.44, 0.222, 1.537], [0.891, 5.469, 1.734], [10.674, 10.532, 5.072], [5.725, 5.773, 7.827]], "In": [[3.855, 5.455, 2.799], [6.046, 5.091, 10.769], [0.548, 2.332, 9.165], [2.056, 8.023, 0.947], [2.777, 2.828, 0.488], [1.862, 1.857, 5.919], [10.496, 2.572, 3.437], [9.024, 8.362, 10.358], [8.417, 1.634, 10.455], [3.565, 3.715, 8.5], [8.164, 5.466, 4.827], [9.282, 4.534, 0.591], [9.724, 10.097, 2.148], [1.143, 5.794, 9.131], [7.022, 10.448, 8.339], [8.935, 2.029, 6.681], [0.743, 9.475, 7.984], [2.593, 6.58, 6.161], [6.82, 3.636, 2.444], [0.143, 4.43, 6.258], [5.779, 7.957, 5.615]], "O": [[9.544, 10.933, 0.221], [6.163, 8.04, 3.471], [3.923, 3.69, 4.077], [1.084, 9.808, 1.106], [9.221, 3.837, 5.59], [8.258, 1.083, 8.371], [0.199, 0.643, 2.925], [9.353, 7.166, 5.159], [2.859, 10.052, 8.407], [6.333, 6.998, 0.652], [4.593, 9.672, 5.281], [10.612, 4.238, 2.078], [6.974, 8.994, 9.793], [4.043, 2.069, 9.952], [1.318, 1.235, 0.238], [10.204, 9.583, 6.617], [3.799, 1.152, 5.097], [2.673, 1.932, 7.767], [2.124, 4.89, 7.349], [6.867, 1.155, 5.57], [1.175, 6.371, 0.074], [8.0, 5.644, 2.641], [7.245, 9.268, 6.556], [1.858, 8.312, 5.233], [1.851, 7.564, 8.097], [5.896, 1.57, 2.804], [6.691, 0.696, 10.85], [5.027, 4.196, 7.039], [6.604, 4.13, 4.444], [6.814, 6.297, 6.304], [10.984, 8.919, 9.89], [3.102, 1.572, 2.128], [1.815, 3.847, 9.853], [5.363, 9.74, 1.334], [0.362, 0.318, 8.885], [4.563, 5.366, 9.37], [1.004, 3.166, 4.658], [5.218, 0.286, 7.762], [3.854, 8.289, 10.414], [10.999, 2.457, 7.146], [7.172, 5.249, 8.89], [4.265, 6.206, 4.851], [4.573, 7.388, 7.419], [7.78, 10.733, 2.757], [10.53, 9.209, 3.84], [8.95, 7.664, 8.258], [9.243, 6.232, 10.518], [9.491, 0.937, 4.956], [2.379, 4.447, 1.779], [8.699, 8.39, 1.427], [3.071, 10.009, 3.041], [3.69, 7.417, 2.099], [10.436, 5.187, 8.124], [0.824, 7.08, 2.576], [7.459, 3.601, 0.392], [1.394, 10.889, 5.643], [8.498, 2.444, 2.92], [0.836, 5.978, 5.125], [9.89, 3.017, 10.23], [5.107, 4.39, 1.504]]}}, "structure_relaxed_by_dft": {"cubic_cell_side_angstrom": 10.976, "positions_angstrom": {"Ga": [[5.576, 8.483, 10.968], [0.229, 7.516, 4.299], [3.497, 8.289, 8.661], [3.682, 0.704, 8.693], [5.051, 4.429, 5.324], [7.744, 1.08, 3.949], [4.172, 1.919, 3.486], [5.283, 0.212, 5.813], [0.243, 10.664, 10.494], [1.738, 0.299, 1.931], [8.838, 5.843, 8.695], [8.783, 8.261, 6.507], [4.634, 8.839, 2.941], [7.415, 7.265, 2.149], [2.685, 9.92, 4.751], [6.442, 0.188, 1.526], [0.899, 5.477, 1.694], [10.59, 10.516, 5.047], [5.732, 5.772, 7.842]], "In": [[3.822, 5.395, 2.868], [5.957, 5.039, 10.755], [0.51, 2.367, 9.177], [2.109, 8.07, 1.086], [2.797, 2.844, 0.495], [1.836, 1.873, 5.911], [10.456, 2.604, 3.418], [8.989, 8.326, 10.282], [8.334, 1.675, 10.412], [3.542, 3.739, 8.483], [8.152, 5.444, 4.769], [9.173, 4.562, 0.652], [9.733, 10.055, 2.087], [1.118, 5.829, 9.132], [6.993, 10.409, 8.342], [8.903, 2.07, 6.679], [0.782, 9.498, 7.859], [2.598, 6.602, 6.166], [6.759, 3.572, 2.427], [0.169, 4.442, 6.217], [5.791, 7.855, 5.598]], "O": [[9.476, 10.939, 0.174], [6.253, 7.888, 3.493], [3.896, 3.589, 4.167], [0.949, 9.768, 1.075], [9.211, 3.827, 5.524], [8.173, 1.128, 8.334], [0.188, 0.668, 2.934], [9.337, 7.129, 5.125], [2.854, 10.029, 8.42], [6.327, 6.928, 0.648], [4.627, 9.525, 4.948], [10.594, 4.221, 2.042], [6.915, 8.941, 9.772], [4.061, 2.088, 9.911], [1.317, 1.239, 0.198], [10.112, 9.56, 6.591], [3.711, 0.93, 5.022], [2.744, 1.955, 7.692], [2.13, 4.895, 7.33], [6.793, 1.19, 5.512], [1.295, 6.42, 0.094], [8.038, 5.551, 2.549], [7.173, 9.261, 6.5], [1.862, 8.344, 5.245], [1.863, 7.56, 8.063], [5.873, 1.527, 2.796], [6.631, 0.651, 10.776], [5.085, 4.145, 7.09], [6.574, 4.153, 4.4], [6.863, 6.244, 6.331], [10.905, 8.913, 9.729], [3.089, 1.559, 2.101], [1.806, 3.867, 9.842], [5.368, 9.663, 1.438], [0.364, 0.368, 8.781], [4.504, 5.422, 9.353], [1.021, 3.175, 4.626], [5.177, 0.17, 7.661], [3.813, 8.294, 10.459], [10.965, 2.494, 7.136], [7.145, 5.202, 8.929], [4.278, 6.145, 4.902], [4.602, 7.404, 7.418], [7.792, 10.665, 2.747], [10.48, 9.188, 3.819], [8.815, 7.619, 8.217], [9.344, 6.208, 10.459], [9.438, 0.98, 4.959], [2.356, 4.408, 1.833], [8.7, 8.347, 1.384], [2.921, 9.932, 2.916], [3.714, 7.38, 2.241], [10.418, 5.214, 8.05], [0.807, 7.08, 2.571], [7.38, 3.554, 0.38], [1.333, 10.861, 5.695], [8.469, 2.432, 2.866], [0.887, 5.976, 5.092], [9.804, 3.073, 10.189], [5.023, 4.318, 1.524]]}}, "run_times": ["r²SCAN response to a field in our DFT code, 3 runs (100 atoms): 26 to 28 s each on one H100."]}